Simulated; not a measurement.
{"formula": "LiBiF6", "space_group": "R-3", "property": "dielectric response", "method": {"name": "r²SCAN perturbation theory, at 0 K", "program": "dft", "known_error": "In our tests of r²SCAN on salts of Pb or Bi, without spin–orbit coupling, the static permittivity was typically 17% from the measured one and up to 68% (12 crystals), and no electronic permittivity under 10 was compared with a measurement."}, "notes": ["The indices and the reflectance, at normal incidence, hold well below the gap and above the vibrations, and the polarisability is by Clausius and Mossotti's relation.", "Tensors have x along a and y in the plane of a and b, and a Born tensor is that of the atom at its site's listed position, with a row for each direction of the field.", "The listed frequencies are harmonic, at Γ and transverse, with each degenerate set given once. Stability away from Γ wasn't calculated.", "The remaining notes are on the crystal's structure and ground state.", "The gap of a halide in r²SCAN is typically 25 to 35% too narrow, by our tests."], "structure": {"cell": {"a": 5.113, "c": 14.006}, "sites": [["Li", "3a", 0, 0, 0], ["Bi", "3b", 0, 0, 0.5], ["F", "18f", 0.0001, 0.3627, 0.7505]], "relaxed_in": "r²SCAN", "starting_structure": "a calculated one from the Materials Project"}, "values": {"static_permittivity": 5.76, "electronic_permittivity": 2.33, "ionic_permittivity": 3.43, "refractive_index": 1.53, "principal_refractive_indices": [1.525, 1.526, 1.526], "birefringence": 0.0, "reflectance_below_the_gap": 0.043, "electronic_polarisability_Å3_per_formula_unit": 7.74, "static_permittivity_tensor": [[5.55, 0, 0], [0, 5.55, 0], [0, 0, 6.18]], "electronic_permittivity_tensor": [[2.33, 0, 0], [0, 2.33, 0], [0, 0, 2.33]], "born_charges_e": [{"site": "Li", "mean": 1.28, "tensor": [[1.23, 0.25, 0], [-0.25, 1.23, 0], [0, 0, 1.39]]}, {"site": "Bi", "mean": 3.98, "tensor": [[4.04, -0.12, 0], [0.12, 4.04, 0], [0, 0, 3.86]]}, {"site": "F", "mean": -0.88, "tensor": [[-1.06, -0.14, 0.34], [-0.09, -0.7, 0.12], [0.32, 0.12, -0.88]]}], "infrared_active_frequencies_cm-1": [140, 181, 192, 199, 320, 326, 547, 549], "permittivity_that_each_adds": [0.36, 0.72, 0.1, 0.84, 0.73, 0.36, 0.22, 0.11], "other_optical_frequencies_cm-1": [112, 159, 242, 249, 502, 562], "highest_polar_longitudinal_frequency_cm-1": 601}, "ground_state": {"method": "r²SCAN", "program": "dft", "energy_above_hull_meV_per_atom": 0, "magnetic_order": "none"}, "notes_on_the_results": {"notes": ["Of the 3.43 that the ions add to the mean permittivity, 0.84 comes from the vibration at 199 cm⁻¹ (kinetic energy 73% F and 20% Bi), 0.73 from that at 320 cm⁻¹ (90% Li) and 0.72 from that at 181 cm⁻¹ (79% F and 19% Bi). The lowest vibration that adds 0.1 or more is at 140 cm⁻¹ (97% F), and adds 0.36. The polar vibrations' mean frequency, weighted by what each adds and taken over inverse squares, is 213 cm⁻¹.", "The lowest optical vibration's kinetic energy is 100% F, and the highest one's 100% F.", "The structure's symmetry forbids piezoelectricity."]}, "run_times": {"this_property": ["r²SCAN DFPT Γ-point phonons, permittivity and Born charges with their ground state (8 atoms, 98 k-points, further k-points of its own for the field's response): 13 s on 16 vCPUs (AMD EPYC)."]}}